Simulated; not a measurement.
{"formula": "LiBaAs", "space_group": "P-6m2", "property": "point defect", "of": {"defect": "Ge on As's site"}, "method": {"name": "HSE06 supercell at one k-point, with the atoms held where r²SCAN+rVV10 left them after a search in PBEsol, and corrected for its size", "program": "VASP 6.6.1, with our DFT code for the band gap and the permittivities, and pydefect 0.10.1 for the correction"}, "notes": ["Charges from +3 to −1 were calculated, in a supercell of 48 atoms whose images lie 11.9 Å apart. There, at one mean-value k-point, away from Γ, VASP relaxed 19 defect structures with PBEsol, and then, with r²SCAN+rVV10, the best at each charge that the defect held. A relaxation stops, often at its first step in the second functional, once it is predicted to gain under 4 meV more in the first or 8 meV in the second, and that gain is counted. One that runs out of steps may have up to 50 meV left. The size correction (after Kumagai and Oba) uses a static permittivity of 14 to 31 by axis.", "VASP then ran HSE06 on six of the defect's structures and on the perfect cell, with the atoms held. Those are the states that were stable in r²SCAN or might become so, and the hybrid hasn't tested any other charge. The valence-band top is the perfect cell's highest level, moved by r²SCAN's step from its k-point to the true top, and the gap of 1.2 eV is HSE06's by our DFT code.", "Each charge's spin was chosen at a k-point that splits degenerate levels, and in PBEsol unless another came close there, so a higher one may be the true one. Only the nearest neighbours are listed, so longer bonds may be left out.", "The remaining notes are on the crystal's structure and ground state.", "A real form can lie above another if it is made at high pressure or temperature. DFT can also misrank two forms, as r²SCAN puts rutile above anatase, and hcp Co above bcc."], "caution": "Some of these results are doubtful; see the notes after them.", "structure": {"cell": {"a": 4.506, "c": 4.571}, "sites": [["Li", "1a", 0, 0, 0], ["Ba", "1d", "1/3", "2/3", 0.5], ["As", "1e", "2/3", "1/3", 0]], "relaxed_in": "r²SCAN+rVV10", "starting_structure": "a calculated one from the Materials Project"}, "values": {"host_band_gap_eV": 1.22, "stable_charges": [2, 1, 0, -1], "transition_levels": [{"charges": "+2/+1", "above_valence_band_eV": 0.01, "below_conduction_band_eV": 1.22}, {"charges": "+1/0", "above_valence_band_eV": 0.17, "below_conduction_band_eV": 1.05}, {"charges": "0/-1", "above_valence_band_eV": 0.65, "below_conduction_band_eV": 0.58}]}, "ground_state": {"method": "r²SCAN+rVV10", "program": "our DFT code", "energy_above_hull_meV_per_atom": 44, "magnetic_order": "none"}, "notes_on_the_results": {"notes": ["As the Fermi level rises through the gap, the defect's charge goes from +2 to +1, then 0, then −1. (+2/+1) lies 0.01 eV above the valence-band top and 1.22 eV below the conduction-band bottom. (+1/0) lies 0.17 eV above the valence-band top and 1.05 eV below the conduction-band bottom. (0/−1) lies 0.65 eV above the valence-band top and 0.58 eV below the conduction-band bottom.", "Counting from the valence-band top, the study from r²SCAN+rVV10's energies, in the same gap, has (+1/0) at 0.21 eV; (0/−1) at 0.65 eV.", "At a charge of −1, it has 3 Li at 2.64 Å and 6 Ba at 3.45 Å, where As had 3 Li at 2.60 Å and 6 Ba at 3.46 Å. At a charge of 0, with one unpaired electron and 62% of the atoms' spin on one Ge, it has 3 Li at 2.68 Å and 6 Ba at 3.48 Å, where As had 3 Li at 2.60 Å and 6 Ba at 3.46 Å. At a charge of +1, with two unpaired electrons and 60% of the atoms' spin on one Ge, it has 3 Li at 2.69 to 2.78 Å and 6 Ba at 3.51 to 3.57 Å, where As had 3 Li at 2.60 Å and 6 Ba at 3.46 Å. At a charge of +2, with one unpaired electron and 52% of the atoms' spin on one Ge, it has 1 As at 2.68 Å, 3 Li at 2.76 to 2.82 Å and 3 Ba at 3.23 to 3.29 Å, where As had 3 Li at 2.60 Å and 6 Ba at 3.46 Å (of which 3 Ba are now 4.24 to 4.27 Å away), and lies 1.0 Å off the site, and one As atom has moved 0.9 Å towards the defect's site.", "That near the valence-band top, and at so high a charge, (+2/+1) may not lie in the gap at all, given the error of the correction for the cell's size.", "The charge +1 is stable by only 0.08 eV, which is within this method's error, so it may not be stable at all.", "The remaining notes are on the crystal's structure and ground state.", "The crystal lies 44 meV per atom above another structure of this formula, one built by analogy with a form of LiBaP, in space group P6_3/mmc.", "At its size, the gap in r²SCAN+rVV10 is typically 20 to 40% too narrow, by our tests, and can be under half the real one."], "on_the_method": {"known_error": "Only two deep acceptors' levels were checked, which were 0.06 and 0.13 eV deeper than measured."}}, "run_times": {"this_property": ["Our DFT code, r²SCAN single point, 2 runs (3 atoms): 7 s (5×5×5 k-mesh) and 7 s (8×8×8 k-mesh) on 4 vCPUs (AMD EPYC).", "Our DFT code, r²SCAN single point with band energies, 2 runs (3 atoms, 7×7×7 k-mesh): 7 s (bands at 3 k-points) and 11 s (bands at 133 k-points) on 4 vCPUs (AMD EPYC).", "Our DFT code, HSE06 single point with band energies (3 atoms, 6×6×6 k-mesh, bands at 1 k-point): 21 s on 16 vCPUs (AMD EPYC).", "Our DFT code, r²SCAN single point with band energies (3 atoms, 7×7×7 k-mesh, bands at 4 k-points): 8 s on 4 vCPUs (Intel Xeon).", "Our DFT code, r²SCAN DFPT Γ-point phonons, permittivity and Born charges with their ground state (3 atoms, 7×7×7 k-mesh, further k-points of its own for the field's response): 59 s on 4 vCPUs (Intel Xeon).", "pydefect, finite-size charge corrections, 33 runs: 1 to 4 s each on 4 vCPUs (AMD EPYC), summing to 71 s.", "Its runs, timed or not, include those on the perfect crystal, and the semilocal search for the defect's structures."]}}